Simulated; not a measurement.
{"series": "Responses to fields and strains: Wurtzites with 4 Ca on cation sites and 4 Zr on cation sites, in a cell of 48 formula units, stress-free", "what_changes": "the host", "about": "These values are gathered from the members' own records, and the series may have further members that aren't given here. A pair of members is compared in the methods that have both. The methods disagree on it if two put it in opposite orders, each by more than any stated margin, and it's otherwise too close to tell if one is within that margin. Signs are counted likewise. A percentage is null where the mean size is within the margin. Agreement between methods doesn't show that they're right.", "quantities": [{"quantity": "the wurtzite phase's static permittivity along c", "methods_and_checks": [{"for": ["AlN", "Al0.75Sc0.25N"], "about": "DFT, for one domain at 0 K, from structures that the learned potential PET-MAD proposed. Each functional has its own relaxations. Against measurements, the static permittivity of stress-free cells in r²SCAN+rVV10 had errors of −35 to +15% (9 values) in AlN and its alloys."}, {"for": ["GaN"], "about": "DFT, for one domain at 0 K, from structures that the learned potential PET-MAD proposed. Each functional has its own relaxations. Against measurements, the static permittivity of stress-free cells in r²SCAN+rVV10 had errors of +0 to +1% (2 values) in GaN."}], "members": [{"member": "AlN", "r²SCAN+rVV10": 11.29, "r²SCAN": 11.33, "PBEsol": 12.11, "LDA": 11.83, "HSE06": 11.24}, {"member": "GaN", "r²SCAN+rVV10": 12.61, "r²SCAN": 12.73, "PBEsol": 13.44, "LDA": 12.94, "HSE06": 12.33}, {"member": "Al0.75Sc0.25N", "r²SCAN+rVV10": 14.58, "r²SCAN": 14.55, "PBEsol": 15.92, "LDA": 15.85, "HSE06": 14.47}], "agreement": {"margin": 0.05, "all methods": {"on_each_member's_sign": {"agree": 3, "disagree": 0}, "on_each_pair's_order": {"agree": 3, "disagree": 0}}, "r²SCAN against r²SCAN+rVV10": {"on_each_member's_sign": {"agree": 3, "disagree": 0}, "on_each_pair's_order": {"agree": 3, "disagree": 0}, "mean_difference": 0.0433, "mean_absolute_difference_as_percent_of_the_mean_size": 0.5, "mean_absolute_difference_in_changes_between_members_as_percent_of_their_mean_size": 4.6}, "PBEsol against r²SCAN+rVV10": {"on_each_member's_sign": {"agree": 3, "disagree": 0}, "on_each_pair's_order": {"agree": 3, "disagree": 0}, "mean_difference": 0.997, "mean_absolute_difference_as_percent_of_the_mean_size": 7.8, "mean_absolute_difference_in_changes_between_members_as_percent_of_their_mean_size": 15.8}, "LDA against r²SCAN+rVV10": {"on_each_member's_sign": {"agree": 3, "disagree": 0}, "on_each_pair's_order": {"agree": 3, "disagree": 0}, "mean_difference": 0.713, "mean_absolute_difference_as_percent_of_the_mean_size": 5.6, "mean_absolute_difference_in_changes_between_members_as_percent_of_their_mean_size": 28.6}, "HSE06 against r²SCAN+rVV10": {"on_each_member's_sign": {"agree": 3, "disagree": 0}, "on_each_pair's_order": {"agree": 3, "disagree": 0}, "mean_difference": -0.147, "mean_absolute_difference_as_percent_of_the_mean_size": 1.1, "mean_absolute_difference_in_changes_between_members_as_percent_of_their_mean_size": 7.0}}}, {"quantity": "the wurtzite phase's e33, in C/m²", "methods_and_checks": [{"for": ["AlN", "Al0.75Sc0.25N"], "about": "DFT, for one domain at 0 K, from structures that the learned potential PET-MAD proposed. Each functional has its own relaxations. Against measurements, the constants e of stress-free cells in r²SCAN+rVV10 had errors of −13 to +24% (14 values) in AlN and its alloys."}, {"for": ["GaN"], "about": "DFT, for one domain at 0 K, from structures that the learned potential PET-MAD proposed. Each functional has its own relaxations. This quantity wasn't checked against measurements in GaN."}], "members": [{"member": "AlN", "r²SCAN+rVV10": 1.73, "r²SCAN": 1.68, "PBEsol": 1.84, "LDA": 1.93, "HSE06": 1.75}, {"member": "GaN", "r²SCAN+rVV10": 1.14, "r²SCAN": 1.07, "PBEsol": 1.12, "LDA": 1.2, "HSE06": 1.1}, {"member": "Al0.75Sc0.25N", "r²SCAN+rVV10": 2.63, "r²SCAN": 2.53, "PBEsol": 2.88, "LDA": 3.08, "HSE06": 2.65}], "agreement": {"margin": 0.015, "all methods": {"on_each_member's_sign": {"agree": 3, "disagree": 0}, "on_each_pair's_order": {"agree": 3, "disagree": 0}}, "r²SCAN against r²SCAN+rVV10": {"on_each_member's_sign": {"agree": 3, "disagree": 0}, "on_each_pair's_order": {"agree": 3, "disagree": 0}, "mean_difference": -0.0733, "mean_absolute_difference_as_percent_of_the_mean_size": 4.0, "mean_absolute_difference_in_changes_between_members_as_percent_of_their_mean_size": 3.4}, "PBEsol against r²SCAN+rVV10": {"on_each_member's_sign": {"agree": 3, "disagree": 0}, "on_each_pair's_order": {"agree": 3, "disagree": 0}, "mean_difference": 0.113, "mean_absolute_difference_as_percent_of_the_mean_size": 6.9, "mean_absolute_difference_in_changes_between_members_as_percent_of_their_mean_size": 18.1}, "LDA against r²SCAN+rVV10": {"on_each_member's_sign": {"agree": 3, "disagree": 0}, "on_each_pair's_order": {"agree": 3, "disagree": 0}, "mean_difference": 0.237, "mean_absolute_difference_as_percent_of_the_mean_size": 12.9, "mean_absolute_difference_in_changes_between_members_as_percent_of_their_mean_size": 26.2}, "HSE06 against r²SCAN+rVV10": {"on_each_member's_sign": {"agree": 3, "disagree": 0}, "on_each_pair's_order": {"agree": 3, "disagree": 0}, "mean_difference": 0.0, "mean_absolute_difference_as_percent_of_the_mean_size": 1.5, "mean_absolute_difference_in_changes_between_members_as_percent_of_their_mean_size": 4.0}}}, {"quantity": "the wurtzite phase's d33 with its plane clamped, in pm/V", "methods_and_checks": [{"for": ["AlN", "Al0.75Sc0.25N"], "about": "DFT, for one domain at 0 K, from structures that the learned potential PET-MAD proposed. Each functional has its own relaxations. Against measurements, the constants d of stress-free cells in r²SCAN+rVV10 had errors of −22 to +28% (9 values) in AlN and its alloys."}, {"for": ["GaN"], "about": "DFT, for one domain at 0 K, from structures that the learned potential PET-MAD proposed. Each functional has its own relaxations. This quantity wasn't checked against measurements in GaN."}], "members": [{"member": "AlN", "r²SCAN+rVV10": 6.02, "r²SCAN": 5.82, "PBEsol": 7.0, "LDA": 7.05, "HSE06": 6.13}, {"member": "GaN", "r²SCAN+rVV10": 3.84, "r²SCAN": 3.64, "PBEsol": 4.02, "LDA": 4.03, "HSE06": 3.72}, {"member": "Al0.75Sc0.25N", "r²SCAN+rVV10": 13.85, "r²SCAN": 13.2, "PBEsol": 17.52, "LDA": 18.51, "HSE06": 14.13}], "agreement": {"margin": 0.05, "all methods": {"on_each_member's_sign": {"agree": 3, "disagree": 0}, "on_each_pair's_order": {"agree": 3, "disagree": 0}}, "r²SCAN against r²SCAN+rVV10": {"on_each_member's_sign": {"agree": 3, "disagree": 0}, "on_each_pair's_order": {"agree": 3, "disagree": 0}, "mean_difference": -0.35, "mean_absolute_difference_as_percent_of_the_mean_size": 4.4, "mean_absolute_difference_in_changes_between_members_as_percent_of_their_mean_size": 4.5}, "PBEsol against r²SCAN+rVV10": {"on_each_member's_sign": {"agree": 3, "disagree": 0}, "on_each_pair's_order": {"agree": 3, "disagree": 0}, "mean_difference": 1.61, "mean_absolute_difference_as_percent_of_the_mean_size": 20.4, "mean_absolute_difference_in_changes_between_members_as_percent_of_their_mean_size": 34.9}, "LDA against r²SCAN+rVV10": {"on_each_member's_sign": {"agree": 3, "disagree": 0}, "on_each_pair's_order": {"agree": 3, "disagree": 0}, "mean_difference": 1.96, "mean_absolute_difference_as_percent_of_the_mean_size": 24.8, "mean_absolute_difference_in_changes_between_members_as_percent_of_their_mean_size": 44.7}, "HSE06 against r²SCAN+rVV10": {"on_each_member's_sign": {"agree": 3, "disagree": 0}, "on_each_pair's_order": {"agree": 3, "disagree": 0}, "mean_difference": 0.09, "mean_absolute_difference_as_percent_of_the_mean_size": 2.2, "mean_absolute_difference_in_changes_between_members_as_percent_of_their_mean_size": 4.0}}}, {"quantity": "the wurtzite phase's thickness coupling kt², in %", "methods_and_checks": [{"for": ["AlN", "Al0.75Sc0.25N"], "about": "DFT, for one domain at 0 K, from structures that the learned potential PET-MAD proposed. Each functional has its own relaxations. Against measurements, the coupling of stress-free cells in r²SCAN+rVV10 had errors of −4 to +94% (7 values) in AlN and its alloys."}, {"for": ["GaN"], "about": "DFT, for one domain at 0 K, from structures that the learned potential PET-MAD proposed. Each functional has its own relaxations. This quantity wasn't checked against measurements in GaN."}], "members": [{"member": "AlN", "r²SCAN+rVV10": 9.5, "r²SCAN": 8.9, "PBEsol": 10.7, "LDA": 11.5, "HSE06": 9.7}, {"member": "GaN", "r²SCAN+rVV10": 3.8, "r²SCAN": 3.3, "PBEsol": 3.7, "LDA": 4.1, "HSE06": 3.6}, {"member": "Al0.75Sc0.25N", "r²SCAN+rVV10": 22.0, "r²SCAN": 20.6, "PBEsol": 26.4, "LDA": 28.9, "HSE06": 22.6}], "agreement": {"margin": 0.15, "all methods": {"on_each_member's_sign": {"agree": 3, "disagree": 0}, "on_each_pair's_order": {"agree": 3, "disagree": 0}}, "r²SCAN against r²SCAN+rVV10": {"on_each_member's_sign": {"agree": 3, "disagree": 0}, "on_each_pair's_order": {"agree": 3, "disagree": 0}, "mean_difference": -0.833, "mean_absolute_difference_as_percent_of_the_mean_size": 7.1, "mean_absolute_difference_in_changes_between_members_as_percent_of_their_mean_size": 4.9}, "PBEsol against r²SCAN+rVV10": {"on_each_member's_sign": {"agree": 3, "disagree": 0}, "on_each_pair's_order": {"agree": 3, "disagree": 0}, "mean_difference": 1.83, "mean_absolute_difference_as_percent_of_the_mean_size": 16.1, "mean_absolute_difference_in_changes_between_members_as_percent_of_their_mean_size": 24.7}, "LDA against r²SCAN+rVV10": {"on_each_member's_sign": {"agree": 3, "disagree": 0}, "on_each_pair's_order": {"agree": 3, "disagree": 0}, "mean_difference": 3.07, "mean_absolute_difference_as_percent_of_the_mean_size": 26.1, "mean_absolute_difference_in_changes_between_members_as_percent_of_their_mean_size": 36.3}, "HSE06 against r²SCAN+rVV10": {"on_each_member's_sign": {"agree": 3, "disagree": 0}, "on_each_pair's_order": {"agree": 3, "disagree": 0}, "mean_difference": 0.2, "mean_absolute_difference_as_percent_of_the_mean_size": 2.8, "mean_absolute_difference_in_changes_between_members_as_percent_of_their_mean_size": 4.4}}}, {"quantity": "the wurtzite phase's C33, in GPa", "methods_and_checks": [{"for": ["AlN", "Al0.75Sc0.25N"], "about": "DFT, for one domain at 0 K, from structures that the learned potential PET-MAD proposed. Each functional has its own relaxations. Against measurements, the stiffness of stress-free cells in r²SCAN+rVV10 had errors of −16 to +14% (19 values) in AlN and its alloys."}, {"for": ["GaN"], "about": "DFT, for one domain at 0 K, from structures that the learned potential PET-MAD proposed. Each functional has its own relaxations. Against measurements, the stiffness of stress-free cells in r²SCAN+rVV10 had errors of −2 to +5% (5 values) in GaN."}], "members": [{"member": "AlN", "r²SCAN+rVV10": 288.0, "r²SCAN": 288.0, "PBEsol": 263.0, "LDA": 274.0, "HSE06": 285.0}, {"member": "GaN", "r²SCAN+rVV10": 296.0, "r²SCAN": 294.0, "PBEsol": 280.0, "LDA": 297.0, "HSE06": 297.0}, {"member": "Al0.75Sc0.25N", "r²SCAN+rVV10": 190.0, "r²SCAN": 192.0, "PBEsol": 164.0, "LDA": 166.0, "HSE06": 188.0}], "agreement": {"margin": 1.5, "all methods": {"on_each_member's_sign": {"agree": 3, "disagree": 0}, "on_each_pair's_order": {"agree": 3, "disagree": 0}}, "r²SCAN against r²SCAN+rVV10": {"on_each_member's_sign": {"agree": 3, "disagree": 0}, "on_each_pair's_order": {"agree": 3, "disagree": 0}, "mean_difference": 0.0, "mean_absolute_difference_as_percent_of_the_mean_size": 0.5, "mean_absolute_difference_in_changes_between_members_as_percent_of_their_mean_size": 3.8}, "PBEsol against r²SCAN+rVV10": {"on_each_member's_sign": {"agree": 3, "disagree": 0}, "on_each_pair's_order": {"agree": 3, "disagree": 0}, "mean_difference": -22.3, "mean_absolute_difference_as_percent_of_the_mean_size": 8.7, "mean_absolute_difference_in_changes_between_members_as_percent_of_their_mean_size": 9.4}, "LDA against r²SCAN+rVV10": {"on_each_member's_sign": {"agree": 3, "disagree": 0}, "on_each_pair's_order": {"agree": 3, "disagree": 0}, "mean_difference": -12.3, "mean_absolute_difference_as_percent_of_the_mean_size": 5.0, "mean_absolute_difference_in_changes_between_members_as_percent_of_their_mean_size": 23.6}, "HSE06 against r²SCAN+rVV10": {"on_each_member's_sign": {"agree": 3, "disagree": 0}, "on_each_pair's_order": {"agree": 3, "disagree": 0}, "mean_difference": -1.33, "mean_absolute_difference_as_percent_of_the_mean_size": 0.8, "mean_absolute_difference_in_changes_between_members_as_percent_of_their_mean_size": 3.8}}}]}